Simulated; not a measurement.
{"formula": "KTlO", "space_group": "C2/m", "property": "infrared spectrum", "method": {"name": "r²SCAN, from the harmonic vibrations at Γ and the Born charges", "program": "our DFT code", "known_error": "In our tests of r²SCAN on 200 measured infrared and Raman lines of 41 crystals, half of the frequencies were within 1.6% and nine in ten within 7%, soft ones worst, but no intensity was compared with a measurement."}, "notes": ["By symmetry, the optical modes are 6Ag + 3Bg, seen in Raman spectra alone; and 2Au + 4Bu, seen in infrared spectra alone.", "Only a few kinds of bond are examined in naming a mode's motion, so it may also stretch others.", "The lines are at their harmonic, transverse frequencies. Stability away from Γ wasn't calculated. Intensities are areas, averaged over directions and for a mole of the formula as it's written. A relative one has the largest as 100, and is null where symmetry forbids the line. Brackets give the direction of the field that is absorbed. Only the main shares of the kinetic energy are given.", "The values leave out spin–orbit coupling.", "The remaining notes are on the crystal's structure and ground state.", "The gap in r²SCAN is typically 20 to 30% too narrow, by our tests."], "values": {"infrared_active_lines": 6, "strongest_line_cm-1": 222, "its_intensity_km_per_mol": 525, "total_intensity_km_per_mol": 1222, "highest_polar_longitudinal_frequency_cm-1": 446, "lines": [{"frequency_cm-1": 53, "symmetry": "Ag", "relative_intensity": null, "raman_active": true, "kinetic_energy": "Tl 94%"}, {"frequency_cm-1": 61, "symmetry": "Bg", "relative_intensity": null, "raman_active": true, "kinetic_energy": "Tl 99%"}, {"frequency_cm-1": 92, "symmetry": "Au (∥ b)", "relative_intensity": 0, "raman_active": false, "kinetic_energy": "K 77%, Tl 19%"}, {"frequency_cm-1": 94, "symmetry": "Bg", "relative_intensity": null, "raman_active": true, "kinetic_energy": "K 93%"}, {"frequency_cm-1": 94, "symmetry": "Ag", "relative_intensity": null, "raman_active": true, "kinetic_energy": "Tl 61%, K 36%"}, {"frequency_cm-1": 112, "symmetry": "Bu (⊥ b)", "relative_intensity": 4, "raman_active": false, "kinetic_energy": "K 84%, Tl 15%"}, {"frequency_cm-1": 127, "symmetry": "Ag", "relative_intensity": null, "raman_active": true, "kinetic_energy": "K 72%, Tl 24%"}, {"frequency_cm-1": 147, "symmetry": "Bu (⊥ b)", "relative_intensity": 9, "raman_active": false, "kinetic_energy": "K 84%, Tl 16%"}, {"frequency_cm-1": 163, "symmetry": "Ag", "relative_intensity": null, "raman_active": true, "kinetic_energy": "K 84%, Tl 15%"}, {"frequency_cm-1": 222, "symmetry": "Au (∥ b)", "relative_intensity": 100, "raman_active": false, "kinetic_energy": "O 90%", "motion": "stretches Tl–O"}, {"frequency_cm-1": 236, "symmetry": "Bg", "relative_intensity": null, "raman_active": true, "kinetic_energy": "O 92%", "motion": "stretches Tl–O"}, {"frequency_cm-1": 269, "symmetry": "Bu (⊥ b)", "relative_intensity": 43, "raman_active": false, "kinetic_energy": "O 93%", "motion": "stretches Tl–O"}, {"frequency_cm-1": 278, "symmetry": "Ag", "relative_intensity": null, "raman_active": true, "kinetic_energy": "O 92%", "motion": "stretches Tl–O"}, {"frequency_cm-1": 339, "symmetry": "Ag", "relative_intensity": null, "raman_active": true, "kinetic_energy": "O 98%", "motion": "stretches Tl–O"}, {"frequency_cm-1": 369, "symmetry": "Bu (⊥ b)", "relative_intensity": 77, "raman_active": false, "kinetic_energy": "O 94%", "motion": "stretches Tl–O"}]}, "structure": {"cell": {"a": 12.985, "b": 3.622, "c": 6.254, "beta": 106.86}, "sites": [["K", "4i", 0.1299, 0, 0.3473], ["Tl", "4i", 0.3621, 0, 0.1519], ["O", "4i", 0.2503, 0, 0.7837]], "relaxed_in": "r²SCAN", "starting_structure": "a measured one from the Crystallography Open Database"}, "ground_state": {"method": "r²SCAN", "program": "our DFT code", "energy_above_hull_meV_per_atom": 0, "magnetic_order": "none"}, "repeats": [{"of": "the infrared spectrum", "report": ["Where the record gives no value, any figure that this repeat has for it isn't a value either.", "The force constants were calculated again, by displacements in VASP with r²SCAN, on the first calculation's structure, with no atom relaxed again. The highest mode lies at 370 cm⁻¹. The line at 222 cm⁻¹ moves to 223. The strengths rest on Born charges from finite fields in VASP with r²SCAN. The strongest line, at 223 cm⁻¹ and of symmetry Au, has 526 km/mol for each formula unit. All the infrared modes together have 1225, or 17.41 km/mol for each Å³. The strongest has 43% of the whole spectrum's strength."]}], "notes_on_the_results": {"notes": ["The Born charges, as means over directions and each element's atoms, are 1.19 for K, 1.22 for Tl and −2.40 for O. A line's dipole needn't follow from the mean Born charges, since their principal values run from 0.37 to 1.77 for Tl and from −2.82 to −1.84 for O."]}, "run_times": {"this_property": ["Our DFT code, r²SCAN DFPT Γ-point phonons, permittivity and Born charges with their ground state (6 atoms, 120 k-points, further k-points of its own for the field's response): 19 s on 16 vCPUs (AMD EPYC)."]}}